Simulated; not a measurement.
{"formula": "NaPO3NH3", "space_group": "P6_3", "property": "point defect", "of": {"defect": "H vacancy"}, "method": {"name": "HSE06 supercell at one k-point, with the atoms held where r²SCAN left them after a search in PBEsol, and corrected for its size", "program": "VASP 6.6.1, with our DFT code for the band gap and the permittivities, and pydefect 0.10.1 for the correction"}, "notes": ["Charges from +1 to −1 were calculated, in a supercell of 108 atoms whose images lie 9.9 Å apart. There, at one mean-value k-point, away from Γ, VASP relaxed five defect structures with PBEsol, and then, with r²SCAN, the best at each charge that the defect held. A relaxation stops, often at its first step in the second functional, once it is predicted to gain under 4 meV more in the first or 8 meV in the second, and that gain is counted. One that runs out of steps may have up to 50 meV left. The size correction (after Kumagai and Oba) uses a static permittivity of 4.4 to 5.6 by axis.", "The remaining notes are on the crystal's structure and ground state.", "The gap in r²SCAN is typically 20 to 30% too narrow, by our tests."], "caution": "Some of these results are doubtful; see the notes after them.", "values": {"host_band_gap_eV": 7.06, "stable_charges": [1, 0, -1], "transition_levels": [{"charges": "+1/0", "above_valence_band_eV": 1.6, "below_conduction_band_eV": 5.46}, {"charges": "0/-1", "above_valence_band_eV": 2.2, "below_conduction_band_eV": 4.87}]}, "structure": {"cell": {"a": 5.743, "c": 5.995}, "sites": [["Na", "2a", 0, 0, 0], ["P", "2b", "1/3", "2/3", 0.1901], ["O", "6c", 0.1495, 0.3739, 0.2485], ["N", "2b", "1/3", "2/3", 0.8923], ["H", "6c", 0.1549, 0.6473, 0.8314]], "relaxed_in": "r²SCAN", "starting_structure": "a calculated one from the Materials Project"}, "ground_state": {"method": "r²SCAN", "program": "our DFT code", "energy_above_hull_meV_per_atom": 0, "magnetic_order": "none"}, "notes_on_the_results": {"notes": ["VASP then ran HSE06 on three of the defect's structures and on the perfect cell, with the atoms held. Those are the states that were stable in r²SCAN or might become so, and the hybrid hasn't tested any other charge. The valence-band top is the perfect cell's highest level, moved by r²SCAN's step from its k-point to the true top, and the gap of 7.1 eV is HSE06's by our DFT code.", "As the Fermi level rises through the gap, the defect's charge goes from +1 to 0, then −1. (+1/0) lies 1.60 eV above the valence-band top and 5.46 eV below the conduction-band bottom. (0/−1) lies 2.20 eV above the valence-band top and 4.87 eV below the conduction-band bottom.", "Counting from the valence-band top, the study from r²SCAN's energies, in the same gap, has (+1/0) at 1.28 eV; (0/−1) at 2.32 eV.", "At a charge of −1, its nearest N (at first 1.04 Å away) moves about 0.05 Å outwards. At a charge of 0, with one unpaired electron and 71% of the atoms' spin on one N, its nearest N (at first 1.04 Å away) moves about 0.15 Å outwards. At a charge of +1, its nearest N (at first 1.04 Å away) moves about 0.5 Å inwards, and one N and one O have formed a bond of 1.47 Å.", "At a charge of +1, HSE06 leaves a force of 0.9 eV/Å, net of any in the perfect cell, on an atom, so that state might gain up to some tenths of an eV by relaxing.", "HSE06 often makes so wide a gap too narrow, by a few tenths of an eV or, in the widest, by over 2 eV, so levels may lie further from one edge or both than is given, and one just inside the true gap may be missed."], "on_the_method": {"known_error": "This sort of defect wasn't checked systematically, but donors' levels deeper than 0.1 eV were 0.3 eV from measured ones on average, and anion vacancies' 0.5 eV."}}, "run_times": {"this_property": ["Our DFT code, r²SCAN single point (18 atoms, 4×4×4 k-mesh): 7 s on 4 vCPUs (AMD EPYC).", "Our DFT code, HSE06 single point (18 atoms, 4×4×4 k-mesh): 22 s on 16 vCPUs (AMD EPYC).", "Our DFT code, r²SCAN single point with band energies (18 atoms, 5×5×5 k-mesh, bands at 4 k-points): 12 s on 4 vCPUs (AMD EPYC).", "Our DFT code, r²SCAN DFPT Γ-point phonons, permittivity and Born charges with their ground state (18 atoms, 4×4×4 k-mesh, further k-points of its own for the field's response): 21 s on 16 vCPUs (AMD EPYC).", "pydefect, finite-size charge corrections, 6 runs: 2 to 4 s each on 4 vCPUs, summing to 18 s.", "Its runs, timed or not, include those on the perfect crystal, and the semilocal search for the defect's structures."]}}